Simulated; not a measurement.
{"formula": "MnRh2S4", "space_group": "Fd-3m", "property": "band gap", "method": {"name": "HSE06, without phonons or spin–orbit coupling", "program": "dft", "known_error": "In our tests on 44 magnetic insulators of 3d metals, HSE06 missed the measured gap, mostly an edge of absorption, by 0.7 eV on average, and was usually too wide."}, "notes": ["The remaining notes are on the crystal's structure and ground state.", "r²SCAN can choose the wrong magnetic order, or give one to a crystal that really has none."], "structure": {"origin_choice": 2, "cell": {"a": 10.012}, "sites": [["Mn", "8a", 0.125, 0.125, 0.125], ["Rh", "16d", 0.5, 0.5, 0.5], ["S", "32e", 0.2631, 0.2631, 0.2631]], "relaxed_in": "r²SCAN", "starting_structure": "a calculated one from the Alexandria database"}, "values": {"band_gap_eV": 1.85, "gap_type": "indirect", "valence_top_at": "W", "conduction_bottom_at": "X", "least_direct_gap_eV": 1.91, "least_direct_gap_at": "X"}, "ground_state": {"method": "r²SCAN", "program": "dft", "energy_above_hull_meV_per_atom": 0, "band_gap_eV": 0.91, "magnetic_order": "antiferromagnetic"}, "run_times": {"this_property": ["HSE06 single point with band energies (14 atoms, 3×3×3 k-mesh, bands at 3 k-points, spin-polarised): 48 s on 16 vCPUs (AMD EPYC)."]}}